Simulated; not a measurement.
{"formula": "Ag2MgNpS4", "space_group": "P2/m", "property": "relaxed structure and formation energy", "method": {"name": "r²SCAN", "program": "dft", "known_error": "On compounds of Pa to Cm in our tests, with or without rVV10, it missed over 50 measured formation enthalpies by 0.07 to 0.08 eV per atom and 147 volumes by 2.2% on average."}, "notes": ["A learned potential took the relaxation's first steps, and DFT finished it. No distortion of lower symmetry was looked for, except any that an order of spins or orbitals brings, so the crystal may be unstable against one.", "The values with spin–orbit coupling rest on a further run, with no atom moved and the spins started along c. All the others leave it out. With Pa to Cm we haven't tested the coupling's effect on the formation energy against measurement, and it can differ much between functionals and between programs.", "The hull is built from a list of measured and predicted phases of these elements, in the same method. Most of those were relaxed by a learned potential and then loosely by DFT, which in a few left the potential's cell as it was.", "In our tests the cohesive energies of 22 transition metals missed by 0.4 eV per atom on average, and a compound carries its elements' errors in proportion.", "In our tests the cohesive energies of Th to Cm missed by up to 1 eV per atom.", "A label such as Ag1 counts that element's sites, in the structure's order.", "The formation energy is relative to fcc Ag, hcp Mg, α-Np and orthorhombic S₈.", "Our list of phases has no other structure of this formula, so none was compared.", "A partly filled 5f shell has several states in r²SCAN, and a calculation can end in one that is up to 0.1 eV per atom above the lowest, with another gap and another ranking of the magnetic orders.", "The moments on neptunium are the spins alone, without the orbital moment, which opposes the spin and is usually as large or larger. The real moments on neptunium, and their order, may be quite different, or they may vanish.", "Neptunium has no stable isotope, so this crystal is radioactive.", "r²SCAN can choose the wrong magnetic order, or give one to a crystal that really has none."], "values": {"formation_energy_eV_per_atom": -1.131, "energy_above_hull_meV_per_atom": 43, "cohesive_energy_eV_per_atom": 4.08, "band_gap_eV": 0.9, "gap_is_direct": false, "least_direct_gap_eV": 1.03, "density_g_per_cm3": 6.18, "volume_Å3_per_atom": 20.32, "magnetic_order": "antiferromagnetic", "kind_of_order_is_decided_in_this_method": true, "net_moment_μB_per_formula_unit": 0.0, "formation_energy_with_spin_orbit_eV_per_atom": -1.124, "band_gap_with_spin_orbit_eV": 0.9, "dimensions_of_bonding": 3, "is_polar": false, "nearest_neighbours_Å": {"Mg–S": 2.62, "Np–S": 2.67, "Ag–S": 2.7}, "neighbours": {"Ag1": "6 S (2 at 2.70 and 4 at 2.78 Å) [AgS₆ octahedron]", "Ag2": "6 S (2 at 2.75 and 4 at 2.84 Å) [AgS₆ octahedron]", "Mg": "6 S (2 at 2.62 and 4 at 2.67 Å) [MgS₆ octahedron, angles 84 to 96°]", "Np": "6 S (2 at 2.67 and 4 at 2.73 Å) [NpS₆ octahedron, angles 86 to 94°]", "S1": "2 Mg at 2.67 Å, 1 Np at 2.67 Å and 3 Ag (1 at 2.70 and 2 at 2.84 Å)", "S2": "1 Mg at 2.62 Å, 2 Np at 2.73 Å and 3 Ag (1 at 2.75 and 2 at 2.78 Å)"}, "shortest_distances_of_other_pairs_Å": {"Ag–Mg": 3.82, "Ag–Np": 3.82, "Ag–Ag": 3.87, "Mg–Np": 3.87, "Mg–Mg": 3.96, "Np–Np": 3.96}, "lowest_mixture_of_other_formulas": [{"formula": "Ag2S", "space_group": "Cmcm", "share_of_atoms": 0.375, "formation_energy_eV_per_atom": -0.125, "structure_is_from": "the Materials Project"}, {"formula": "MgS", "space_group": "Fm-3m", "share_of_atoms": 0.25, "formation_energy_eV_per_atom": -1.677, "structure_is_from": "the Materials Project"}, {"formula": "Np3S5", "space_group": "Pnma", "share_of_atoms": 0.25, "formation_energy_eV_per_atom": -2.105, "structure_is_from": "the Materials Project"}, {"formula": "NpS3", "space_group": "P2_1/m", "share_of_atoms": 0.125, "formation_energy_eV_per_atom": -1.451, "structure_is_by_analogy": true}], "energy_above_that_mixture_meV_per_atom": 43}, "structure": {"cell": {"a": 6.525, "b": 3.964, "c": 6.65, "beta": 109.03}, "sites": [["Ag", "1a", 0, 0, 0], ["Ag", "1f", 0, 0.5, 0.5], ["Mg", "1e", 0.5, 0.5, 0], ["Np", "1g", 0.5, 0, 0.5], ["S", "2m", 0.2681, 0, 0.765], ["S", "2n", 0.2615, 0.5, 0.2496]], "relaxed_in": "r²SCAN", "before_relaxation": {"source": "a calculated one from the Alexandria database", "space_group": "P2/m", "cell": {"a": 6.516, "b": 3.964, "c": 6.672, "beta": 109.81}, "sites": [["Ag", "1a", 0, 0, 0], ["Ag", "1f", 0, 0.5, 0.5], ["Mg", "1e", 0.5, 0.5, 0], ["Np", "1g", 0.5, 0, 0.5], ["S", "2m", 0.2691, 0, 0.764], ["S", "2n", 0.263, 0.5, 0.2526]]}}, "notes_on_the_results": {"notes": ["Through its 6 S, Ag1 shares edges with 6 Ag, 4 Mg and 2 Np, and corners with 6 Np. Through its 6 S, Ag2 shares edges with 6 Ag, 2 Mg and 4 Np, and corners with 6 Mg. Through its 6 S, Mg shares edges with 6 Ag, 2 Mg and 4 Np, and corners with 6 Ag. Through its 6 S, Np shares edges with 6 Ag, 4 Mg and 2 Np, and corners with 6 Ag.", "Its gap is called direct or indirect in the zone of the magnetic cell, which is twice as large as the crystal's primitive cell and folds its bands. r²SCAN puts the filled 5f levels of neptunium too high and the empty ones too low, so the real gap may be much wider than r²SCAN's."]}, "run_times": {"relaxation_and_ground_state": ["The learned potential PET-OMat, first guess at the structure, which DFT may not use (8 atoms): 14 s on 4 vCPUs (AMD EPYC).", "r²SCAN single point, 7 runs (8 atoms): from 22 s (120 k-points, light settings) to 86 s (54 k-points, spin-polarised) on 4 vCPUs (Intel Xeon), summing to 7.9 min.", "r²SCAN single point, 11 runs (spin-polarised): from 19 s (16 atoms, 60 k-points, light settings) to 2.7 min (16 atoms, 126 k-points) on 16 vCPUs (Intel Xeon), summing to 8.6 min.", "r²SCAN relaxation, 4 runs (spin-polarised): from 96 s (8 atoms, 120 k-points, 9 steps) to 6.9 min (16 atoms, 60 k-points, 8 steps) on 16 vCPUs (Intel Xeon), summing to 14 min.", "r²SCAN single point with band energies, 4 runs (16 atoms, spin-polarised): from 49 s (48 k-points, bands at 11 k-points) to 2.2 min (126 k-points, bands at 114 k-points) on 16 vCPUs (Intel Xeon), summing to 5.7 min.", "r²SCAN+SOC single point with band energies (16 atoms, 48 k-points, bands at 11 k-points): 5.7 min on 16 vCPUs (Intel Xeon).", "Together these used 9.5 vCPU-hours."]}}